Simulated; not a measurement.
{"formula": "PbZrO3", "space_group": "Pbam", "property": "a dopant's or impurity's charge states, levels and formation energy", "of": {"defect": "Ta on Pb's site", "site": ["Pb", "4h", 0.1936, 0.1242, 0.5]}, "series": ["Guests on Pb's site in PbZrO3 (Pbam)", "Ta on Pb's site in different crystals"], "results": {"r²SCAN": {"method": {"name": "r²SCAN supercell at one k-point, searched from several starting structures in PBEsol, corrected for its size, and set against HSE06's band edges", "program": "VASP 6.6.1 for the supercells and the alignment of the band edges, and our DFT code for the host's permittivities, gap in HSE06 and competing phases, with our own scripts for the search, the relaxations and the size correction", "known_error": "As it's run here, against 33 measured levels of 4d and 5d metals on a site (21 in Si or Ge), this method was 0.18 eV off on average, or 14% of the gap (35% at worst), and mostly too high, where guessing mid-gap is 26% off. Any that it didn't find in the gap (5) count as at its edge. That passed our mark. The tests of the method as it's run here weren't blind: the calculation, and our rules for which values count, were refined after results on those cases had been seen, though nothing was fitted to them. Formation energies were checked only for 8 interstitial 3d metals in Si, and were 0.43 eV (16%) from measured ones on average, and mostly too low.", "formation_energies": "They are VASP's, and aren't shifted to our DFT code's, since no repeat in that code gave one. Only one of the host's elements is set by our DFT code's formation energy of the host. VASP's PAW files here are lighter, and on 247 binary compounds such files' formation energies differed from our DFT code's by 2% on average, but by up to 0.6 eV an ion in oxides."}, "values": {"stable_charges": null, "transition_levels": null, "formation_energy_with_fermi_level_at_valence_band_top_eV": null, "formation_energy_with_fermi_level_in_mid_gap_eV": null}}, "HSE06": {"method": {"name": "HSE06 supercell at one k-point, with the atoms relaxed from where r²SCAN left them after a search in PBEsol, and corrected for its size", "program": "Our DFT code, after the semilocal runs in VASP 6.6.1, with our own scripts for the search, the relaxations and the size correction", "known_error": "As it's run here, against 33 measured levels of 4d and 5d metals on a site (21 in Si or Ge), this method was 0.12 eV off on average, or 10% of the gap (32% at worst), and mostly too high, where guessing mid-gap is 26% off. Any that it didn't find in the gap (6) count as at its edge. That passed our mark. The tests of the method as it's run here weren't blind: the calculation, and our rules for which values count, were refined after results on those cases had been seen, though nothing was fitted to them."}, "values": {"stable_charges": null, "transition_levels": null}}, "DD-RSH-CAM": {"method": {"name": "DD-RSH-CAM supercell at one k-point, with the atoms relaxed from where r²SCAN left them after a search in PBEsol, and corrected for its size", "program": "Our DFT code, after the semilocal runs in VASP 6.6.1, with our own scripts for the search, the relaxations and the size correction", "known_error": "As it's run here, against 31 measured levels of 4d and 5d metals on a site (21 in Si or Ge), this method was 0.17 eV off on average, or 13% of the gap (32% at worst), and mostly too high, where guessing mid-gap is 25% off. Any that it didn't find in the gap (6) count as at its edge. That passed our mark. It gave no value for 2 more. The tests of the method as it's run here weren't blind: the calculation, and our rules for which values count, were refined after results on those cases had been seen, though nothing was fitted to them."}, "values": {"stable_charges": null, "transition_levels": null}}}, "agreement": "No functional gave this defect settled charges or levels, so there are none to compare.", "explaining_quantities": {"about": "These are for the first supercell, and the charges that came out stable, except those whose energy is only an estimate. Each functional relaxes from the last one's structure, and stops once it's predicted to gain under 8 meV more (16 in r²SCAN, after its first step), so distances may be a few hundredths of an Å off its own minimum, or still the last one's. One k-point can split bonds that should be equal, by as much as 6% for a soft centre in a narrow gap, and so a splitting of that size doesn't show a real distortion. A guest's move off its site may be false too. Orbitals are Kohn–Sham ones at the supercell's one k-point, which misses the band edges, and count from that functional's own valence-band top with no correction for the cell's charge, so they aren't transition levels. The nearest atoms needn't all be bonded.", "host_band_edges_on_r²SCAN's_structure_with_the_mean_potentials_aligned": {"r²SCAN": {"valence_band_top_eV": 0.0, "conduction_band_bottom_eV": 3.27}, "HSE06": {"valence_band_top_eV": -0.44, "conduction_band_bottom_eV": 3.41}}, "r²SCAN": {"moments_and_shares": "within VASP's atomic spheres", "nearest_atoms_of_the_replaced_atom_Å": {"O": [2.51, 2.51, 2.51, 2.65, 2.83, 2.83, 3.01, 3.01]}, "by_charge": {"+3": {"is_settled": false, "nearest_atoms_Å": {"O": [1.95, 1.98, 1.99, 2.06, 2.11, 2.13, 3.41], "Zr": [3.08]}, "guest_off_its_site_Å": 0.49, "largest_move_of_a_host_atom_Å": 0.97, "the_cell's_moment_μB": 0, "highest_filled_orbital": {"eV": -0.18, "percent_on_the_guest": 0}, "lowest_empty_orbital": {"eV": 3.55, "percent_on_the_guest": 26}}, "+2": {"is_settled": false, "nearest_atoms_Å": {"O": [1.98, 2.08, 2.1, 2.15, 2.16, 2.18], "Zr": [2.99, 3.38]}, "guest_off_its_site_Å": 0.53, "largest_move_of_a_host_atom_Å": 0.8, "percent_of_the_trapped_carrier_on_the_guest": 73}, "+1": {"is_settled": false, "nearest_atoms_Å": {"O": [1.95, 1.99, 2.03, 2.06, 2.4], "Pb": [2.99], "Zr": [3.07, 3.18]}, "guest_off_its_site_Å": 1.32, "largest_move_of_a_host_atom_Å": 0.41, "the_cell's_moment_μB": 0, "highest_filled_orbital": {"eV": 2.25, "percent_on_the_guest": 55}, "lowest_empty_orbital": {"eV": 3.69, "percent_on_the_guest": 27}}, "-1": {"is_settled": false, "nearest_atoms_Å": {"O": [2.07, 2.21, 2.29, 2.29, 2.29, 2.31], "Zr": [2.81, 2.82]}, "guest_off_its_site_Å": 0.98, "largest_move_of_a_host_atom_Å": 0.75, "the_cell's_moment_μB": 0, "highest_filled_orbital": {"eV": 2.36, "percent_on_the_guest": 50}, "lowest_empty_orbital": {"eV": 3.76, "percent_on_the_guest": 8}}}}, "HSE06": {"moments_and_shares": "Hirshfeld's and Voronoi's, in our DFT code", "nearest_atoms_of_the_replaced_atom_Å": {"O": [2.46, 2.5, 2.5, 2.69, 2.81, 2.81, 3.04, 3.04]}, "by_charge": {"+3": {"is_settled": false, "nearest_atoms_Å": {"O": [1.94, 1.99, 2.0, 2.06, 2.11, 2.11, 3.4], "Zr": [3.08]}, "guest_off_its_site_Å": 0.48, "largest_move_of_a_host_atom_Å": 0.97, "the_cell's_moment_μB": 0, "highest_filled_orbital": {"eV": -0.25, "percent_on_the_guest": 0}, "lowest_empty_orbital": {"eV": 4.3, "percent_on_the_guest": 7}}, "+1": {"is_settled": false, "nearest_atoms_Å": {"O": [1.93, 1.95, 1.96, 1.97, 3.12], "Pb": [2.93], "Zr": [3.16, 3.17]}, "guest_off_its_site_Å": 1.48, "largest_move_of_a_host_atom_Å": 0.5, "the_cell's_moment_μB": 0, "highest_filled_orbital": {"eV": 2.02, "percent_on_the_guest": 47}, "lowest_empty_orbital": {"eV": 4.43, "percent_on_the_guest": 2}}, "-1": {"is_settled": false, "nearest_atoms_Å": {"O": [2.08, 2.19, 2.27, 2.27, 2.3, 2.32], "Zr": [2.81, 2.81]}, "guest_off_its_site_Å": 0.95, "largest_move_of_a_host_atom_Å": 0.73, "the_cell's_moment_μB": 0, "highest_filled_orbital": {"eV": 2.52, "percent_on_the_guest": 42}, "lowest_empty_orbital": {"eV": 4.43, "percent_on_the_guest": 2}}, "-2": {"is_settled": false, "nearest_atoms_Å": {"O": [2.06, 2.11, 2.21, 2.22], "Pb": [2.85], "Zr": [2.91, 2.92, 3.03]}, "guest_off_its_site_Å": 1.29, "largest_move_of_a_host_atom_Å": 0.48, "the_cell's_moment_μB": 1, "moment_on_the_guest_μB": 0.66, "highest_filled_orbital": {"eV": 2.69, "percent_on_the_guest": 33}, "lowest_empty_orbital": {"eV": 4.21, "percent_on_the_guest": 20}}}}}, "structure": {"host": {"relaxed_in": "r²SCAN", "relaxed_by": "our DFT code", "cell": {"a": 5.916, "b": 11.826, "c": 8.22}, "sites": [["Pb", "4g", 0.2027, 0.1301, 0], ["Pb", "4h", 0.1936, 0.1242, 0.5], ["Zr", "8i", 0.2397, 0.3762, 0.2504], ["O", "4e", 0, 0, 0.2963], ["O", "4f", 0, 0.5, 0.2687], ["O", "4g", 0.1987, 0.9032, 0], ["O", "4h", 0.2235, 0.8446, 0.5], ["O", "8i", 0.0328, 0.2382, 0.2205]], "starting_structure": "a measured one from the Crystallography Open Database"}, "defect_in_r²SCAN": {"supercell_vectors_Å": [[-5.916, 0.0, 8.22], [5.916, 0.0, 8.22], [0.0, 11.826, 0.0]], "the_16_nearest_atoms_from_the_guest_by_charge_Å": {"+3, not settled": [["O", -0.32, -0.93, 1.68], ["O", 0.57, 1.84, 0.48], ["O", 1.53, -0.9, -0.9], ["O", -0.98, -1.42, -1.13], ["O", -0.56, 1.11, -1.71], ["O", -2.05, 0.43, 0.36], ["Zr", -2.57, -0.03, -1.71], ["O", 0.42, -3.35, 0.45], ["Zr", -2.37, 0.08, 2.46], ["Zr", 0.54, -2.99, -1.56], ["Zr", 0.57, 2.94, -1.66], ["O", 2.34, 1.72, -1.89], ["O", -0.91, 1.53, 3.0], ["Pb", 0.34, 0.06, -3.79], ["Zr", 3.47, 0.04, -1.59], ["O", 2.36, -1.71, 2.46]], "+2, not settled": [["O", -0.37, -0.99, 1.67], ["O", -0.93, -1.46, -1.15], ["O", -0.49, 1.12, -1.71], ["O", 0.6, 2.01, 0.46], ["O", -2.06, 0.53, 0.41], ["O", 1.64, -0.98, -1.04], ["Zr", -2.48, 0.0, -1.67], ["Zr", 0.64, -2.93, -1.56], ["Zr", -2.32, 0.1, 2.47], ["O", 0.5, -3.35, 0.46], ["Zr", 0.62, 2.97, -1.6], ["O", -0.84, 1.53, 3.0], ["O", 2.42, 1.76, -1.83], ["Pb", -2.09, -3.09, 0.5], ["Zr", 3.46, 0.01, -1.58], ["O", 2.39, -1.67, 2.46]], "+1, not settled": [["O", -1.34, -1.4, -0.22], ["O", 1.29, -1.47, -0.34], ["O", -1.42, 1.24, -0.74], ["O", 1.44, 1.2, -0.86], ["O", 0.14, 2.07, 1.2], ["Pb", -0.13, -0.28, -2.98], ["Zr", -0.1, 2.96, -0.8], ["Zr", 3.07, -0.21, -0.81], ["Zr", -3.13, -0.21, -0.79], ["Zr", -0.04, -3.21, -0.76], ["O", 3.11, 0.13, 1.28], ["O", -3.24, 0.13, 1.25], ["O", -0.2, -3.55, 1.28], ["O", -2.6, -0.54, -2.82], ["O", -1.52, -1.7, 3.17], ["O", -0.29, -2.78, -2.8]], "-1, not settled": [["O", 1.2, 1.69, 0.0], ["O", -2.08, -0.74, 0.0], ["O", 0.0, 0.69, -2.18], ["O", -0.01, 0.7, 2.18], ["O", -0.15, -1.8, -1.42], ["O", -0.16, -1.8, 1.44], ["Zr", -1.87, -0.45, -2.05], ["Zr", -1.87, -0.45, 2.06], ["Pb", -1.88, 2.31, 0.01], ["Zr", 1.15, 2.45, -2.03], ["Zr", 1.15, 2.45, 2.04], ["Pb", -1.58, -3.19, 0.01], ["O", 2.91, 1.16, -2.29], ["O", 2.92, 1.16, 2.3], ["O", -3.07, 1.19, 2.15], ["O", -3.08, 1.19, -2.15]]}}}, "notes": {"on all the methods": ["Charges from +3 to −2 were calculated, in a supercell of 80 atoms whose images lie 10.1 Å apart. There, at one mean-value k-point, away from Γ, VASP relaxed 66 defect structures with PBEsol, and then, with r²SCAN, the best at each charge that the defect held. A relaxation stops, often at its first step in the second functional, once it is predicted to gain under 4 meV more in the first or 8 meV in the second (16 after its first step), and that gain is counted. One that runs out of steps may have up to 50 meV left. The size correction (after Kumagai and Oba) uses a static permittivity of 46 to 157 by axis. Each of two sites of Pb had its own search through the charges. The numbers here are for the site Pb2, on which the defect costs least in PBEsol at a charge of +3.", "An element's sites are numbered in the order in which the structure lists them.", "Every value leaves out spin–orbit coupling, which in r²SCAN narrows the host's gap by 0.29 eV (9%). It is strong in the 5d shell of Ta, so any level or spin that involves that shell is less sure.", "The host was relaxed with its symmetry kept. On a coarser k-mesh that both codes took, VASP's gap with the supercell's PAW files differs from our DFT code's in HSE06 by +0.016 eV (+0.4%), and in DD-RSH-CAM by +0.048 eV (+1.1%). The conduction-band bottom is set by our DFT code's gap, so depths below it from VASP's cells would change by as much against VASP's own.", "DD-RSH-CAM's share of exact exchange comes from the electronic permittivity in r²SCAN, and wasn't made self-consistent. Fitted to the screening in the random-phase approximation on r²SCAN's bands, its inverse range is 1.36 Å⁻¹.", "The search can miss a lower structure. In the quickest 59 settled defects of a random sample, twelve further random starting structures at each charge that they held lowered the least energy at some Fermi level by over 0.1 eV in 8, in r²SCAN's first supercell, and by up to 1.3 eV (26% of that gap). This record's search had no such random structures.", "To scale any error here, 0.1 eV is 2.6% of this crystal's gap in HSE06. The tests and other runs of ours that the methods' notes cite mostly used earlier builds of the programs."], "on r²SCAN": ["The band edges are HSE06's, by our DFT code, 3.9 eV apart, with the top placed by VASP. Aligned by the mean electrostatic potential, HSE06's valence-band top lies 0.45 eV below r²SCAN's, and its conduction-band bottom 0.14 eV above r²SCAN's, whose gap is 3.27 eV with the supercell's settings. Unless it is said below, a deep level stays put while those edges move, so its depth changes by that edge's shift.", "The defect's levels aren't settled, since at a charge of +1 and −1 a rearrangement reached the far half of the cell. Started from the same rearrangement, the perfect supercell falls by 0.18 eV in PBEsol, so at the search's rough settings the crystal itself isn't stable.", "The study goes on without counting those runs of the defect, so none of the numbers below is settled. As the Fermi level rises through the gap, the defect's charge goes from +3 to +2, then +1, then −1. (+3/+2) lies 3.24 eV above the valence-band top and 0.62 eV below the conduction-band bottom: its electron traps itself on a single Ta (one with 6 O neighbours). That comes from the closed shell's own orbital, counted from the band edge, which avoids the self-interaction that spreads such a carrier. This level moves with that edge, so HSE06's shift is no part of its depth. (+2/+1) isn't settled: it comes out 3.52 eV above the valence-band top and 0.34 eV below the conduction-band bottom, but would move towards the trapped electron's level by as much as that one is too deep. The crossing (+3/+1) doesn't depend on that, and lies 3.38 eV above the valence-band top. (+1/−1) lies 3.55 eV above the valence-band top and 0.31 eV below the conduction-band bottom. It takes more than one electron at once (negative U), and there the charge 0 lies 0.13 eV higher.", "At a charge of +3, it has 6 O at 1.95 to 2.13 Å, where Pb had 8 O at 2.49 to 3.01 Å (of which 2 O are now 3.49 to 3.82 Å away), and lies 0.5 Å off the site, and 3 O atoms have moved 0.8 to 1.0 Å towards the defect's site. At a charge of +1, it has 5 O at 1.95 to 2.40 Å, where Pb had 8 O at 2.49 to 3.01 Å (of which 4 O are now 3.47 to 4.19 Å away), and lies 1.3 Å off the site. At a charge of −1, it has 6 O at 2.07 to 2.31 Å, where Pb had 8 O at 2.49 to 3.01 Å (of which 2 O are now 4.00 Å away), and lies 1.0 Å off the site, and one O atom has moved 0.8 Å off its site. At a charge of +2 the defect has the trapped electron. 73% of its orbital is on one Ta. The Ta's 6 bonds to O, of 1.95 to 2.13 Å, change by between −0.01 and +0.19 Å.", "Formation energy, not settled: 1.99 eV with the Fermi level in mid-gap (−3.79 eV at the valence-band top and 6.20 eV at the conduction-band bottom), under the conditions of growth that favour the defect most, with chemical potentials, counted from the elements at 0 K, of −5.25 eV for Ta and 0.00 eV for Pb, in equilibrium with elemental Pb, solid PbO from the Materials Project, solid Pb₄Zr₂Ta₂O₁₃ (structure by analogy) and solid ZrO₂ from the Materials Project. Where the energy is below zero, the defect would form until it had moved the Fermi level. These energies put the crystal 34 meV per atom above its competing phases of other formulas, so it is taken as level with them, which narrows the chemical potentials' range or fixes them.", "At a charge of +2 the defect can capture a hole from the valence-band top, which frees 3.24 eV. Its luminescence isn't settled, since its levels aren't, so these numbers are only for information. The atoms then move, by 2.8 amu^½ Å in mass-weighted distance, and give 0.99 eV to phonons, so the emission peaks at 2.25 eV. Of that relaxation, 0.32 eV is the correction for the cell's size, mostly for the ions' polarisation beyond it. The motion and its forces are only those within the cell. By the forces that set off that motion, the phonons' mean energy is 63 meV, and so the Huang–Rhys factor is 16. That makes the band 0.59 eV wide at half its height in the cold, and 0.64 eV at 300 K. The two states' parabolas cross 1.3 eV up, which is the classical barrier to capture without light. Any error in HSE06's gap passes into these energies.", "At a charge of +1 and −1 at least one starting structure didn't settle, or moved atoms too far out for this cell, and is left out. Where Ta has a partly filled d or f shell, its levels are less sure, since r²SCAN misplaces such a shell. The search stops at a charge of −2, though the defect may have room for more electrons. So a level may be missing, and the formation energy too high where the Fermi level is high. Runs beyond it were made, but some didn't settle or moved atoms too far out for this cell.", "The levels on the other site are only for information, and are from r²SCAN's energies, counted from HSE06's valence-band top. On Pb1 it costs 0.36 eV more in mid-gap, and has (+3/+2) at 3.00 eV; (+2/+1) at 3.10 eV; (+1/0) shallow, under 0.01 eV from the conduction-band bottom by a hydrogen-like model.", "These further numbers aren't settled. States at a charge of +1 and −1 aren't counted, since a rearrangement reached the far half of the cell. If they are counted, then by r²SCAN's own states, at +3, +2, +1, 0, −1 and −2, without the trapped one, (+3/+1) lies 0.56 eV below the conduction-band bottom, and (+1/−1) lies 0.33 eV below the conduction-band bottom. A rearranged cell's energy may include the 0.18 eV that the perfect supercell gains too.", "The chemical potentials rest on energies at 0 K in r²SCAN, by our DFT code, of the elements, the host and any competing phases, each relaxed within its symmetry and searched for lower magnetic states in small cells. Those phases were picked from lists of known and predicted crystals by earlier calculations and learned potentials' estimates, so one may have been missed. Unmeasured cells that seem to be only the host with a little of the guest weren't counted.", "The potentials depend on a compound of which our lists have no measured structure. If it isn't really so stable, the defect would usually cost less.", "Only the nearest neighbours are listed, so longer bonds may be left out."], "on HSE06": ["The defect's levels aren't settled, since at a charge of +1 and −1 a rearrangement reached the far half of the cell. Started from the same rearrangement, the perfect supercell falls by 0.18 eV in PBEsol, so at the search's rough settings the crystal itself isn't stable. The study goes on without counting those runs of the defect, so none of the numbers below is settled.", "Our DFT code then relaxed the perfect cell and eleven of the defect's structures in HSE06, on the same lattice. The perfect cell's atoms moved by up to 0.05 Å, which gained 0.08 eV, and the defect's structures were given the same moves beforehand. The valence-band top and the gap of 3.92 eV are HSE06's by our DFT code for the crystal's own cell, whose atoms were relaxed likewise, but on a k-mesh and with its symmetry kept. That widened the gap by 0.07 eV.", "At each structure's end our DFT code searched for a lower electronic state, with the net spin free. The atoms were held in that search, so it can miss a state that is lower only once they have moved. For the states that count it found none more than 0.03 eV lower.", "As the Fermi level rises through the gap, the defect's charge goes from +3 to +1, then −1, then −2. (+3/+1) lies 3.24 eV above the valence-band top and 0.69 eV below the conduction-band bottom. It takes more than one electron at once (negative U), and there the charge +2 lies 0.27 eV higher. (+1/−1) lies 3.71 eV above the valence-band top and 0.21 eV below the conduction-band bottom. It takes more than one electron at once (negative U), and there the charge 0 lies 0.18 eV higher. (−1/−2) lies 3.72 eV above the valence-band top and 0.20 eV below the conduction-band bottom.", "Counting from the valence-band top, the study from r²SCAN's energies, in HSE06's gap of 3.85 eV on r²SCAN's structure, has (+3/+2) at 3.24 eV; (+2/+1) unsettled at 3.52 eV; (+1/−1) at 3.55 eV. That study's energy at a charge of +2 isn't plain r²SCAN's, whose self-interaction tends to spread a carrier. The trapped electron's energy is taken from its orbital, as calculated in the same structure without that carrier.", "At a charge of +3, it has 6 O at 1.94 to 2.11 Å, where Pb had 6 O at 2.45 to 2.80 Å (of which 1 O is now 3.48 Å away), and lies 0.5 Å off the site, and 3 O atoms have moved 0.8 to 1.0 Å towards the defect's site. At a charge of +1, it has 4 O at 1.93 to 1.97 Å, where Pb had 6 O at 2.45 to 2.80 Å (of which 4 O are now 3.12 to 4.31 Å away), and lies 1.5 Å off the site. At a charge of −1, it has 6 O at 2.08 to 2.32 Å, where Pb had 6 O at 2.45 to 2.80 Å, and lies 0.9 Å off the site, and one O atom has moved 0.7 Å off its site. At a charge of −2, with one unpaired electron and 65% of the atoms' spin on one Ta, it has 4 O at 2.06 to 2.22 Å, where Pb had 6 O at 2.45 to 2.80 Å (of which 2 O are now 3.40 Å away), and lies 1.3 Å off the site.", "The defect's own relaxation in HSE06 gained 0.05 eV at +3, 0.07 eV at +2, 0.19 eV at +1, 0.06 eV at 0, 0.06 eV at −1 and 0.06 eV at −2. With self-interaction taken out, the study in r²SCAN traps an electron 0.62 eV from the conduction-band bottom, at a charge of +2. Methods can differ by half an eV or more on such a carrier, even on one structure.", "At a charge of +1 the defect can capture a hole from the valence-band top, which frees 2.97 eV. Its luminescence isn't settled, since its levels aren't, so these numbers are only for information. The atoms then move, by 23.0 amu^½ Å in mass-weighted distance, and give 1.14 eV to phonons, so the emission peaks at 1.83 eV. Of that relaxation, 0.30 eV is the correction for the cell's size, mostly for the ions' polarisation beyond it. The motion and its forces are only those within the cell. By the forces that set off that motion, the phonons' mean energy is 39 meV, and so the Huang–Rhys factor is 29. That makes the band 0.50 eV wide at half its height in the cold, and 0.62 eV at 300 K. The two states' parabolas cross 0.74 eV up, which is the classical barrier to capture without light. Any error in HSE06's gap passes into these energies. This capture is at the level (+2/+1), 2.97 eV above the valence-band top and 0.96 eV below the conduction-band bottom. That isn't among the levels above, since the state at a charge of +2 misses being stable by 0.27 eV where it comes nearest. In that state, with one unpaired electron and 64% of the atoms' spin on one Pb and two Zr, it has 6 O at 1.95 to 2.13 Å, where Pb had 6 O at 2.45 to 2.80 Å (of which 1 O is now 3.41 Å away), and lies 0.5 Å off the site, and 2 O atoms have moved 0.9 to 1.1 Å towards the defect's site.", "At a charge of +1 and −1 at least one starting structure didn't settle, or moved atoms too far out for this cell, and is left out. Where Ta has a partly filled d or f shell, its levels are less sure, since its starting structures and spins come from semilocal functionals, and a hybrid too can misplace such a shell. That near the conduction-band bottom, and at so high a charge, (−1/−2) may not lie in the gap at all, given the error of the correction for the cell's size. The search stops at a charge of −2, though the defect may have room for more electrons. So a level may be missing where the Fermi level is high. Runs beyond it were made, but some didn't settle or moved atoms too far out for this cell.", "The levels on the other site are only for information, and are from r²SCAN's energies, counted from HSE06's valence-band top. On Pb1 it costs 0.36 eV more in mid-gap, and has (+3/+2) at 3.00 eV; (+2/+1) at 3.10 eV; (+1/0) shallow, under 0.01 eV from the conduction-band bottom by a hydrogen-like model.", "These further numbers aren't settled. States at a charge of +1 and −1 aren't counted, since a rearrangement reached the far half of the cell before the hybrid's own relaxation. If they are counted, then by HSE06's own states, at +3, +2, +1, 0, −1 and −2, (+1/−1) lies 0.38 eV below the conduction-band bottom, and the uncounted state at a charge of +1 misses being stable by 0.08 eV. A rearranged cell's energy may include the 0.18 eV that the perfect supercell gains too.", "Only the nearest neighbours are listed, so longer bonds may be left out."], "on DD-RSH-CAM": ["The defect's levels aren't settled, since at a charge of +1 and −1 a rearrangement reached the far half of the cell. Started from the same rearrangement, the perfect supercell falls by 0.18 eV in PBEsol, so at the search's rough settings the crystal itself isn't stable. The study goes on without counting those runs of the defect, so none of the numbers below is settled.", "Our DFT code then relaxed the perfect cell and eleven of the defect's structures in DD-RSH-CAM, on the same lattice. The perfect cell's atoms moved by up to 0.17 Å, which gained 0.35 eV, and the defect's structures were given the same moves beforehand. The valence-band top and the gap of 4.42 eV are DD-RSH-CAM's by our DFT code for the crystal's own cell, whose atoms were relaxed likewise, but on a k-mesh and with its symmetry kept. That widened the gap by 0.08 eV. DD-RSH-CAM's share of exact exchange falls from 100% at short range to 18% at long range, which is the inverse of the crystal's electronic permittivity, and is half way between at 0.4 Å. Where a band edge is made of d levels whose shell isn't full, DD-RSH-CAM's gap can be far too wide: by 1 to 3 eV in the monoxides from MnO to NiO (Liu et al., 2020, J. Phys.: Condens. Matter 32, 015502). In our tests it is 0.7 eV too wide in TiO₂, whose shell is empty, and in LiCoO₂, whose cobalt has no moment, it is 6.5 eV where HSE06 gives 4.2.", "At each structure's end our DFT code searched for a lower electronic state, with the net spin free. The atoms were held in that search, so it can miss a state that is lower only once they have moved. For the states that count it found none more than 0.03 eV lower.", "Its levels in DD-RSH-CAM aren't settled, since not every run finished soundly.", "Counting from the valence-band top, the study from r²SCAN's energies, in HSE06's gap of 3.9 eV, has (+3/+2) at 3.24 eV; (+2/+1) unsettled at 3.52 eV; (+1/−1) at 3.55 eV. That puts (+3/+2) 0.62 eV and (+1/−1) 0.31 eV below HSE06's conduction-band bottom. That study's energy at a charge of +2 isn't plain r²SCAN's, whose self-interaction tends to spread a carrier. The trapped electron's energy is taken from its orbital, as calculated in the same structure without that carrier.", "These further numbers aren't settled. A state at a charge of −2 isn't counted, since in the hybrid even the atoms far from the defect moved a long way. States at a charge of +1 and −1 aren't counted, since a rearrangement reached the far half of the cell before the hybrid's own relaxation. A state at a charge of −2 isn't counted, since another spin lies well below it, for which there is no sound result. If they are counted, then by DD-RSH-CAM's own states, at +3, +2, +1, 0, −1 and −2, (+3/+1) lies 1.26 eV below the conduction-band bottom, the metastable (+3/+2) lies 0.69 eV below the conduction-band bottom, (+1/−2) lies 0.33 eV below the conduction-band bottom, the uncounted state at a charge of +1 misses being stable by 0.78 eV, the uncounted state at a charge of −1 misses being stable by 0.20 eV and the uncounted state at a charge of −2 misses being stable by 0.49 eV. A rearranged cell's energy may include the 0.18 eV that the perfect supercell gains too."]}, "run_times": ["HSE06 single point, with a search for lower states, in our DFT code (80 atoms): 17 s on one H100.", "HSE06 relaxation, with a search for lower states, in our DFT code (80 atoms): 17 s on one H200.", "HSE06 band edges of the host in our DFT code (40 atoms): 43 s on 16 vCPUs (AMD EPYC).", "HSE06 relaxation of the host's own cell in our DFT code (40 atoms): 519 s on 8 vCPUs (Intel Xeon).", "HSE06 band edges of the host in our DFT code (40 atoms): 272 s on 8 vCPUs (Intel Xeon).", "HSE06 relaxation, with a search for lower states, in our DFT code, 12 runs (80 atoms): 975 to 4,622 s each on 8 vCPUs (AMD EPYC, Intel Xeon).", "DD-RSH-CAM single point, with a search for lower states, in our DFT code (80 atoms): 790 s on 8 vCPUs (AMD EPYC).", "DD-RSH-CAM relaxation, with a search for lower states, in our DFT code, 13 runs (80 atoms): 965 to 13,643 s each on 8 vCPUs (AMD EPYC, Intel Xeon).", "DD-RSH-CAM band edges of the host in our DFT code (40 atoms): 105 s on 16 vCPUs (AMD EPYC).", "DD-RSH-CAM relaxation of the host's own cell in our DFT code (40 atoms): 431 s on 8 vCPUs (AMD EPYC).", "DD-RSH-CAM band edges of the host in our DFT code (40 atoms): 444 s on 8 vCPUs (Intel Xeon).", "HSE06 single point, with a search for lower states, in our DFT code (80 atoms): 1,209 s on 8 vCPUs (Intel Xeon)."]}